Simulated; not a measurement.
{"formula": "Zr2Ni3RhSi4", "space_group": "P-4m2", "property": "orbital make-up of the electronic states", "method": {"name": "r²SCAN, with Löwdin's projections of the states", "program": "our DFT code", "known_error": "In our tests on 61 crystals, our DFT code and VASP agreed within 0.05 eV on a centre and 1 point on a share nine times in ten, but another choice of orbitals often changes a share by 10 to 60% of itself, and typically moves a centre by 0.1 eV, or by 0.3 for an early metal's d and 0.7 for a metal's p."}, "notes": ["Our DFT code projects the states on free atoms' orbitals, made orthogonal by Löwdin's method, and our own script averages over energy, so counts and shares are approximate.", "A shell's centre is the mean energy of the middle 80% of its filled states, over all its element's atoms, and its marks are the means around their 10% and 90% points. Its count includes its share of the bonds, so a formally empty shell has one too.", "Energies are from the Fermi level, and states are counted down to −12 eV, or −17 for Zr 4d and Si 3p. A shell may have gaps between its marks, so its centre is a mean and needn't be a level. Weight in a distant band can pull a mark far out, and the centre too.", "Densities of states are of both spins, and are converged to about 5%, except beside narrow peaks and in dips. Those at the Fermi level are averaged over about 0.1 eV, so beside a steep edge they take in its tail.", "The rest of the states lies in shells that aren't named, such as most elements' outer s, or in no orbital, as between the atoms. Most metals' empty p shells aren't projected on, so their neighbours' counts and shares take in part of that weight."], "caution": "The crystal's structure or ground state is in some doubt; see the notes after the results.", "values": {"filled_shells": {"Zr 4d": {"electrons_per_atom": 3.2, "centre_eV": -2.72, "lower_mark_eV": -7.2, "upper_mark_eV": -0.5}, "Ni 3d": {"electrons_per_atom": 8.9, "centre_eV": -2.98, "lower_mark_eV": -4.8, "upper_mark_eV": -1.6}, "Rh 4d": {"electrons_per_atom": 8.4, "centre_eV": -3.65, "lower_mark_eV": -5.9, "upper_mark_eV": -1.5}, "Si 3p": {"electrons_per_atom": 3.0, "centre_eV": -4.37, "lower_mark_eV": -7.7, "upper_mark_eV": -1.3}}, "states_at_the_fermi_level_per_eV_per_atom": 0.26, "mean_states_per_eV_per_atom_in_ranges_from_the_fermi_level": {"−1.5 to 0 eV": 0.46, "−0.3 to 0 eV": 0.33, "0 to 0.3 eV": 0.36, "0 to 1.5 eV": 0.37}, "shares_at_the_fermi_level_percent": {"Zr 4d": 40, "Ni 3d": 23, "Si 3p": 17, "Rh 4d": 11, "the rest": 9}, "states_at_the_fermi_level_per_eV_per_atom_of_its_element": {"Zr 4d": 0.52, "Ni 3d": 0.2, "Rh 4d": 0.29, "Si 3p": 0.11}}, "structure": {"cell": {"a": 3.849, "c": 9.388}, "sites": [["Zr", "2g", 0, 0.5, 0.2601], ["Ni", "1a", 0, 0, 0], ["Ni", "2g", 0, 0.5, 0.6225], ["Rh", "1b", 0.5, 0.5, 0], ["Si", "1c", 0.5, 0.5, 0.5], ["Si", "1d", 0, 0, 0.5], ["Si", "2g", 0, 0.5, 0.8581]], "relaxed_in": "r²SCAN", "starting_structure": "a calculated one from the Alexandria database"}, "ground_state": {"method": "r²SCAN", "program": "our DFT code", "energy_above_hull_meV_per_atom": 10, "magnetic_order": "antiferromagnetic"}, "notes_on_the_results": {"notes": ["Within 1.5 eV of the Fermi level the density of states, per eV and atom and averaged over about 0.1 eV, is highest (0.83) at the lower end of that range. Within 1.5 eV of the Fermi level it is lowest (0.20) at +1.40 eV.", "The remaining notes are on the crystal's structure and ground state.", "Only some starts reach its moments, and DFT often gives such a metal moments that the real one lacks, so this one's may not be real."]}, "run_times": {"this_property": ["Our DFT code, r²SCAN single point with density of states (20 atoms, 7×7×7 k-mesh, 13×13×13 k-mesh for the density of states, spin-polarised): 2.2 min on 16 vCPUs (AMD EPYC)."]}}